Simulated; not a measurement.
{"property": "core-level binding energies and their shifts (XPS)", "surface": "bare Al(111)", "species": "O (oxygen atom), adsorbed whole. It is bonded to 3 Al of the surface, in a hollow with no atom of the next layer beneath it.", "structure_from": "r²SCAN+rVV10 in our DFT code relaxed it, after a search with a learned potential. It's the lowest structure found in which the adsorbate stays whole, and its reactions, which may lead lower, weren't searched for. In that functional it lies at -7.48 eV from the clean slab and the free adsorbate.", "series": ["Core levels after adsorption of single atoms on bare Al(111), changing the element", "Core levels after adsorption of OHx on bare Al(111), changing the number of H", "Core levels after adsorption of O on the close-packed faces of bare metals, changing the metal"], "slab": "The slab was cut from the bulk crystal, with 4 atomic layers. The lowest 2 are held at the bulk's places. Here its cell has 64 Al and O in all, on 1.10 nm², which makes 0.91 of the added species per nm².", "definition": "A binding energy is the energy that takes one electron out of that atom's core shell, with the other electrons relaxed and the nuclei held, as in the main line of an X-ray photoelectron spectrum (XPS). It counts from the Fermi level. For a shift from a gas, the clean face's work function is added. A shift is this line less the other, so that a positive one is a higher binding energy. Its initial-state part is the change in the depth of the shell's Kohn–Sham level without a hole, and its final-state part is the rest, which is negative where the hole is better screened. Satellites, multiplets and vibrations are left out.", "method": "Plane-wave PAW DFT in VASP 6.6.1, in r²SCAN, RPBE and PBEsol, all on that one structure, with a cutoff of 450 eV, real-space projectors, Gaussian smearing of 0.15 eV, a Γ-centred 3×3 mesh, and the Coulomb kernel cut off across the vacuum. The PAW files are Al_GW and O. Each energy is the difference of two self-consistent total energies, with and without the hole (ΔSCF). The hole is spherical and has no spin, and the rest of the core is frozen. The runs have no spin. The electron goes to the Fermi level. Our own classical correction, for a charge and its mirror image with the calculated dipole, takes out the repulsion of the hole's periodic images. Charges are Bader's, from critic2, and count the hole's own. They're only a rough guide to a shift, since a hole makes its atom's basin swell, and the border between two atoms of one element moves easily. So a species' gain of Bader electrons overstates what the hole draws from the slab, most of all where its atom is bonded to the surface. A bond here is a distance within about 0.4 Å of the sum of two covalent radii.", "scale": "The calculation gives only differences, so each functional is made to match one measured line of each element, which no shift depends on: O 1s at 539.9 eV in H2O gas (as given by Ozaki et al., 2016); Al 2p3/2 at 72.7 eV from the Fermi level in aluminium (as given by Preobrajenski et al., 2021).", "known_errors": "Our lab check was on faces of metals, clean and with atoms or small molecules. r²SCAN missed 19 measured shifts of the substrate's own top atoms by 0.07 eV on average, or 20% of their mean size (RPBE by 0.06 eV and PBEsol by 0.06 eV), and by 0.1 at most, and had the right sign in 15 of the 15 of 0.2 eV or more. It missed 34 binding energies by 0.20 eV on average, or 0.05% (RPBE by 0.26 eV and PBEsol by 0.27 eV), and by 0.7 at most. In a change of those from one species or surface to another it missed by 0.29 eV, or 23% of the changes' mean size. That met our own marks. It had no case like this one, with such a species on this sort of substrate, so these values' errors may be larger. On the molecules by which we chose the PAW files, r²SCAN's shifts differed on average from those of all-electron PySCF, whose whole core relaxes, by 0.03 eV for O (2%; 8 molecules; 0.05 eV in the final-state part alone) and 0.15 eV for Al (6%; 6 molecules; 0.09 eV in the final-state part alone). In tests on Al, Cu or Ru, a line moved by 0.02 eV on average and 0.07 at most with the holes twice as far apart, at the same coverage (6 holes, in PBEsol); by 0.01 eV on average and 0.02 at most with a finer k-mesh (6 holes, in PBEsol); by 0.04 eV on average and 0.14 at most with a cutoff of 600 eV and exact projectors (6 holes, in r²SCAN). At the top of a tall species the holes' distance moved one by 0.11 eV. No thicker slab of a metal was tested. No shift of a surface species from a free molecule was checked against measurements, and such a one also has the error of the face's vacuum level. The lines are for this coverage, and include the field of the species in the other cells. In three PBEsol tests outside metals, a quarter of the coverage moved a line by 0.14 to 0.37 eV, or 14 to 27% of the species' change to the vacuum level. A line also depends on its structure: bonds 0.02 Å shorter moved one molecule's Hf 4f by 0.22 eV.", "substrate": {"about": "Its own lines are of a hole in a supercell of 64 atoms of the bulk crystal, at the slab's calculated lattice. The scales' crystals have lattices of their own, so even a pure metal's line can differ a little from the one that sets its scale.", "binding_energy_eV": {"Al 2p3/2": {"r²SCAN": 72.65, "RPBE": 72.64, "PBEsol": 72.64}}, "clean_face's_work_function_eV": {"r²SCAN": 4.07, "RPBE": 3.97, "PBEsol": 4.1}, "work_function_with_the_species_in_r²SCAN_eV": 4.06}, "lines": [{"line": "O 1s", "atom": "O1", "which_is": "O, bonded to 3 Al of the surface", "atoms_like_it_with_itself": 1, "bond_lengths_ang": {"surface Al": [1.84, 1.84, 1.84]}, "height_over_the_clean_face's_outermost_heavy_atom_ang": 0.8, "binding_energy_eV": {"r²SCAN": 530.9, "RPBE": 530.84, "PBEsol": 531.04}, "shifts": [{"from": "free H2O's O bonded to 2 H", "eV": {"r²SCAN": -4.93, "RPBE": -5.1, "PBEsol": -4.76}, "initial-state_part_in_r²SCAN_eV": 0.29, "final-state_part_in_r²SCAN_eV": -5.22}], "in_r²SCAN": {"bader_charge_without_and_with_the_hole_e": [-1.77, -1.08], "species'_gain_of_bader_electrons_with_the_hole": 0.31, "correction_for_the_hole's_images_already_included_eV": 0.0}}, {"line": "Al 2p3/2", "atom": "Al2", "which_is": "surface Al bonded to 9 Al, and to O of the species", "atoms_like_it_with_itself": 3, "bond_lengths_ang": {"Al": "2.77 to 2.91", "species O": [1.84]}, "height_over_the_clean_face's_outermost_heavy_atom_ang": 0.1, "binding_energy_eV": {"r²SCAN": 73.13, "RPBE": 73.13, "PBEsol": 73.12}, "shifts": [{"from": "the substrate's own line", "eV": {"r²SCAN": 0.48, "RPBE": 0.48, "PBEsol": 0.48}, "initial-state_part_in_r²SCAN_eV": 0.39, "final-state_part_in_r²SCAN_eV": 0.09}], "in_r²SCAN": {"bader_charge_without_and_with_the_hole_e": [0.69, -0.49], "correction_for_the_hole's_images_already_included_eV": 0.0}}], "agreement_of_the_functionals": {"shifts_whose_sign_they_agree_on": 2, "shifts_whose_sign_they_disagree_on": 0, "their_mean_span": "0.17 eV, or 6% of the shifts' mean size"}, "clean_face's_top_atoms'_binding_energies_in_r²SCAN_eV": ["Al bonded to 9 Al, 0.0 Å deep: 72.58", "Al bonded to 12 Al, 2.3 Å deep: 72.63"], "structure": {"about": "In Å, with z along the outward normal. The atoms with lines are numbered, and the rest of the species and the slab's nearest atoms follow.", "cell_ang": [[11.281, 0.0, 0.0], [-5.641, 9.77, 0.0], [0.0, 0.0, 18.0]], "atoms": ["O1 0.00 0.00 0.00", "Al2 0.00 -1.68 -0.75", "Al -1.45 0.84 -0.76", "Al 1.45 0.84 -0.75", "Al -1.41 -4.07 -0.77", "Al 1.41 -4.07 -0.75", "Al 0.01 -3.26 -3.10", "Al -2.86 -1.64 -0.86", "Al 2.85 -1.65 -0.82", "Al 1.42 -0.82 -3.11", "Al -1.42 -0.80 -3.11", "Al -0.01 3.29 -0.86", "Al -0.01 1.63 -3.11"]}, "run_times": ["the ground state of a slab in VASP, in PBEsol and then RPBE and then r²SCAN (65 atoms): 297 s on 16 vCPUs (AMD EPYC).", "a core hole of a slab in VASP, in PBEsol and then RPBE and then r²SCAN, 2 runs (65 atoms): 241 to 357 s each on 16 vCPUs (AMD EPYC, Intel Xeon)."]}